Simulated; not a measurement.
{"series": "Guests making the same hops into vacancies of amorphous TiN, in which only the guest changes", "guest": "P", "host": "amorphous TiN", "what": "One P atom on a site of Ti, hopping into a vacancy of that site's element beside it. A real glass needn't diffuse by vacancies, which can close up, above all when it's warm.", "method": "Plane-wave PAW DFT in our DFT code, in neutral cells at the host's own lattice, with a Gaussian smearing of 0.1 eV and no vibrational terms. r²SCAN relaxed the atoms to about 0.025 eV/Å, and ran climbing-image elastic bands to 0.06, at the one k-point (¼, ¼, ¼) and without the program's default test that a top has only one unstable direction. Its energies are single points with a search for lower electronic states, on a shifted 2×2×2 mesh, with a smooth cutoff centred on 510 eV, and are extrapolated to no smearing. PBEsol and RPBE have the same structures, scaled to the host's volume in that functional, with no relaxation or search of their own, so a very low barrier can come out negative. They start from r²SCAN's state, or for a foreign guest from V to Ni afresh, with a moment on it.", "search": "The learned potential PET-MAD-S 1.6 tried 16 random vacancies, each with up to three of its nearest like atoms. 15 stayed open at both ends of a hop with a barrier, and each took its easiest such hop. r²SCAN ran 8 of them for the host's own atom, and these are among those that it confirmed. So they aren't a fair sample of all its sites, and probably favour that atom over a guest. A guest starts from that atom's band. The potential also relaxed three bowed paths for it, and r²SCAN ran the lowest that went another way, if that was about as low. Other neighbours' hops, and the vacancy's way back round the guest, weren't tried.", "definitions": "The substitution energy is that of exchanging a host atom for the guest, with both elements as reservoirs. It and the binding count from any lower state to which the host relaxed once its atom was put back (host_settled_by_eV). A vacancy's formation energy is against its own element too. The binding is positive where the guest makes the vacancy cheaper to form. The barrier is the path's top over its start. The activation over the host's own atom is the guest's barrier, less that atom's on the same hop and less the binding. An element's reference is its crystal, relaxed in each functional: black P, which swells by over 30% in RPBE; hexagonal close-packed Ti. A rate is (kT/h) exp(−barrier/kT), with that prefactor assumed, for a guest that is already at the start. It ignores the hop back, and so is no rate of diffusion. Neighbours lie within 0.45 Å of the sum of the two covalent radii. Charges and volumes are Bader's, and are null where the program warned of unstable basins at or beside the guest, and for Be, whose charges proved erratic. Moments are Hirshfeld's, and in a host that is otherwise no magnet a small one on the cell alone may be an artefact. atoms_near lists those within 3.6 Å of the guest, by their x, y and z from it in Å. band is at the one k-point, and gives each image's distance of the guest from its start in Å, and its energy in eV. Of the other bands, an unfinished one was usually stopped as too high, so its top is no saddle, and one to no well ends under 0.05 eV below its top. band's_warnings are the program's own codes. estimated_change_at_a_relaxed_volume_eV comes from the pressures and the bulk modulus, and isn't included in any value.", "lab_check": "This sort of host hasn't been checked. In metallic glasses, changes between guests in the main method's mean activation over the host's own atom missed those in measured activation energies of diffusion by 105% of their size.", "known_errors": "Sites differ, and one guest's barriers in one host scatter by a median 60% of their mean. A missed path leaves a barrier too high. Twice as many bowed paths from another seed moved 48 barriers by a mean of 0.000 eV (0.0% of their mean size). Going from the one k-point to the mesh moved 1309 barriers of voids and vacancies by a mean of 0.05 eV (5% of their mean size), and a 3×3×3 mesh then moved 16 voids' barriers by a mean of 0.02 eV (1% of their mean size). VASP's r²SCAN, on the same structures, differed from 23 barriers by a mean of 0.005 eV (0.5% of their mean size). The test of a top's order left 13 voids' barriers unchanged, 12 of them in metallic glasses. Three more, in trial cells of nitrides, gave no comparison, as the repeat found a lower start. No larger cell was tried.", "the_host": {"cells": "2 periodic cells with no surface, chosen from four or five for a low energy and no strong Bragg peak, though so small a cell can be partly ordered or demixed. Learned potentials quenched them from the melt (PET-MAD-S 1.6 at about 700 and 2000 K/ps), with springs to keep hot anions from pairing. The learned PET-MAD-S 1.6 annealed each briefly and kept whichever of 340 or more local disturbances, swaps of unlike atoms among them, lowered it, and r²SCAN relaxed it to about zero stress. Such a glass can still settle further, and a deposited film can be more porous, less pure or crystalline.", "atoms_in_a_cell": {"N": 60, "Ti": 60}, "in_r²SCAN_without_spin": {"density_g_cm3": 4.77, "one_cell's_rough_bulk_modulus_GPa": 200, "states_at_the_Fermi_level_per_eV_and_atom": 0.4, "mean_Bader_charges_e": {"N": -1.73, "Ti": 1.73}}}, "over_the_hops": {"on_Ti_sites": {"substitution_energy_eV": {"count": 4, "mean": {"r²SCAN": 3.84, "PBEsol": 3.75, "RPBE": 3.59}, "r²SCAN's_range": [3.07, 4.69], "r²SCAN's_standard_error": 0.4, "methods'_agreement_beyond_0.05_eV": {"on_each_member's_sign": {"agree": 4, "disagree": 0}, "on_each_pair's_order": {"agree": 5, "disagree": 1}}}, "activation_over_the_host's_own_atom_eV": {"count": 2, "mean": {"r²SCAN": -0.15, "PBEsol": -0.45, "RPBE": -0.22}, "r²SCAN's_range": [-0.45, 0.15], "r²SCAN's_standard_error": 0.3, "methods'_agreement_beyond_0.05_eV": {"on_each_member's_sign": {"agree": 1, "disagree": 1}, "on_each_pair's_order": {"agree": 1, "disagree": 0}}}}}, "hops": [{"hop": 1, "cell": 1, "between_sites_of": "Ti", "no_binding": "The pair falls from its start with hardly any barrier, so that is no resting place.", "substitution_energy_eV": {"r²SCAN": 4.69, "PBEsol": 4.48, "RPBE": 4.34}, "barrier_of_the_host's_own_atom_eV": {"r²SCAN": 0.94, "PBEsol": 0.95, "RPBE": 0.81}, "in_r²SCAN": {"with_no_vacancy": {"distance_from_the_site_Å": 0.5, "neighbours": {"N": {"count": 3, "shortest_Å": 1.72, "mean_Å": 1.72}, "Ti": {"count": 3, "shortest_Å": 2.43, "mean_Å": 2.62}}, "charge_e": 2.16, "volume_Å³": 8.5, "moment_μB": 0.0}, "at_the_start": {"neighbours": {"N": {"count": 2, "shortest_Å": 1.67, "mean_Å": 1.67}, "Ti": {"count": 4, "shortest_Å": 2.47, "mean_Å": 2.76}}, "charge_e": 1.51, "volume_Å³": 11.9, "moment_μB": 0.0, "atoms_near": "N -0.36 1.62 -0.17; N 0.57 -0.84 -1.33; Ti -2.05 0.88 1.06; Ti 2.24 -1.20 0.29; N 1.03 -1.34 2.00; N 2.73 0.74 0.13; N -2.71 -0.80 0.31; Ti 2.02 0.53 -2.08; N -0.68 0.95 2.71; Ti 0.06 2.60 1.68; Ti -0.36 -2.98 -1.19; N -1.12 -3.05 0.62; Ti 0.19 3.26 -1.16; Ti -0.14 -0.86 3.48; N 1.73 -3.14 -0.16; Ti 0.66 -3.18 1.54"}, "at_the_top": {"neighbours": {"N": {"count": 2, "shortest_Å": 1.61, "mean_Å": 1.62}, "Ti": {"count": 3, "shortest_Å": 2.29, "mean_Å": 2.74}}, "charge_e": 1.61, "volume_Å³": 11.8, "moment_μB": 0.0}, "moving_most_across_the_top": "N, 1.6 Å from the guest", "at_the_end": {"neighbours": {"N": {"count": 2, "shortest_Å": 1.68, "mean_Å": 1.7}, "Ti": {"count": 3, "shortest_Å": 2.43, "mean_Å": 2.67}}, "charge_e": 1.07, "volume_Å³": 14.4, "moment_μB": 0.0}, "jump_Å": 1.54, "neighbours_left_behind": 3, "other_atoms_that_moved_over_1_Å": [], "band": [[0.0, 0.0], [0.2, -0.07], [0.6, -0.52], [0.7, -0.65], [0.7, -0.61], [0.8, -0.43], [0.9, -0.27], [1.2, -0.07], [1.3, 0.17], [1.5, -0.66], [1.5, -1.11]], "band's_warnings": ["neb_end_point"], "other_bands'_tops_eV": ["0.35"], "moved_with_spin": false, "rise_in_the_cell's_pressure_from_start_to_top_GPa": -0.33, "estimated_change_at_a_relaxed_volume_eV": {"barrier": 0.01}}}, {"hop": 2, "cell": 1, "between_sites_of": "Ti", "substitution_energy_eV": {"r²SCAN": 3.07, "PBEsol": 3.25, "RPBE": 2.8}, "activation_over_the_host's_own_atom_eV": {"r²SCAN": 0.15, "PBEsol": -0.34, "RPBE": 0.15}, "barrier_of_the_host's_own_atom_eV": {"r²SCAN": 1.05, "PBEsol": 1.15, "RPBE": 0.8}, "vacancy's_formation_energy_with_no_guest_eV": {"r²SCAN": 2.95, "PBEsol": 3.41, "RPBE": 2.58}, "in_r²SCAN": {"with_no_vacancy": {"distance_from_the_site_Å": 0.8, "neighbours": {"N": {"count": 1, "shortest_Å": 1.76, "mean_Å": 1.76}, "Ti": {"count": 4, "shortest_Å": 2.45, "mean_Å": 2.62}}, "charge_e": -0.07, "volume_Å³": 17.6, "moment_μB": 0.0}, "at_the_start": {"neighbours": {"N": {"count": 2, "shortest_Å": 1.69, "mean_Å": 1.72}, "Ti": {"count": 6, "shortest_Å": 2.59, "mean_Å": 2.81}}, "charge_e": 0.96, "volume_Å³": 15.1, "moment_μB": 0.0, "atoms_near": "N 0.52 1.35 -0.87; N -0.88 -0.98 -1.17; Ti 1.82 -1.54 1.02; Ti 2.37 0.46 -1.06; N -0.02 -1.73 2.01; Ti -0.33 0.41 -2.78; Ti 0.70 -2.22 -1.71; Ti -1.13 -2.70 0.33; Ti 1.85 1.89 1.39; N 3.14 -0.01 0.73; N 1.58 -0.73 -2.74; N -2.47 1.74 1.25; N -2.84 -1.40 0.97; Ti -1.30 1.42 2.81"}, "at_the_top": {"neighbours": {"N": {"count": 3, "shortest_Å": 1.69, "mean_Å": 1.84}, "Ti": {"count": 3, "shortest_Å": 2.95, "mean_Å": 2.99}}, "charge_e": 1.75, "volume_Å³": 12.3, "moment_μB": 0.0, "atoms_near": "N 1.55 0.59 -0.30; N -1.10 0.86 0.96; N -0.68 0.44 -1.99; N 0.19 -2.38 -1.44; Ti -0.18 0.57 2.89; Ti 0.76 -0.86 -2.77; Ti -2.62 -0.47 1.42; N -2.08 -2.21 0.91; Ti -2.62 0.22 -1.95; Ti 2.82 0.93 1.47; N 1.01 -2.60 1.83; Ti 2.26 2.46 -0.64; Ti 3.36 -0.39 -0.99"}, "moving_most_across_the_top": "N, 2.1 Å from the guest", "at_the_end": {"neighbours": {"N": {"count": 3, "shortest_Å": 1.67, "mean_Å": 1.68}, "Ti": {"count": 2, "shortest_Å": 2.47, "mean_Å": 2.75}}, "charge_e": 2.31, "volume_Å³": 8.8, "moment_μB": 0.0}, "jump_Å": 2.22, "neighbours_left_behind": 6, "other_atoms_that_moved_over_1_Å": ["N 1.1"], "band": [[0.0, 0.0], [0.5, 0.08], [0.6, -0.03], [1.0, 0.72], [1.3, 0.47], [1.4, 1.38], [1.6, 1.21], [1.9, 0.77], [2.2, 0.06]], "band's_warnings": ["neb_end_point"], "other_bands'_tops_eV": ["1.47"], "moved_with_spin": false, "rise_in_the_cell's_pressure_from_start_to_top_GPa": 0.08, "estimated_change_at_a_relaxed_volume_eV": {"barrier": 0.0}}}, {"hop": 3, "cell": 2, "between_sites_of": "Ti", "no_binding": "The guest's places with and without the vacancy are 1.2 Å apart, so the difference between two sites might count as binding.", "substitution_energy_eV": {"r²SCAN": 4.35, "PBEsol": 4.34, "RPBE": 3.99}, "barrier_of_the_host's_own_atom_eV": {"r²SCAN": 2.2, "PBEsol": 2.25, "RPBE": 1.92}, "vacancy's_formation_energy_with_no_guest_eV": {"r²SCAN": 2.98, "PBEsol": 3.53, "RPBE": 2.64}, "in_r²SCAN": {"with_no_vacancy": {"distance_from_the_site_Å": 0.6, "neighbours": {"N": {"count": 2, "shortest_Å": 1.69, "mean_Å": 1.72}, "Ti": {"count": 5, "shortest_Å": 2.65, "mean_Å": 2.76}}, "charge_e": 1.08, "volume_Å³": 12.8, "moment_μB": 0.0}, "at_the_start": {"neighbours": {"N": {"count": 3, "shortest_Å": 1.66, "mean_Å": 1.67}, "Ti": {"count": 3, "shortest_Å": 2.98, "mean_Å": 3.04}}, "charge_e": 2.55, "volume_Å³": 7.9, "moment_μB": 0.0, "atoms_near": "N 1.08 -1.24 0.22; N -1.43 -0.84 -0.11; N -0.13 1.10 1.26; N 2.04 1.41 -0.78; N 0.05 0.36 -2.63; Ti -0.92 -2.83 0.27; Ti -2.04 1.32 1.84; Ti 0.41 3.00 0.55; Ti 0.40 2.25 -2.18; Ti -2.16 -1.24 -2.02; N -0.15 -2.42 -2.11; Ti 1.68 -2.61 -1.21; Ti 2.77 -1.39 1.24; Ti -3.24 -0.98 0.68; Ti 1.03 1.31 3.03; Ti 3.04 1.42 0.89; N -1.23 3.18 -0.80"}, "at_the_top": {"neighbours": {"N": {"count": 4, "shortest_Å": 1.65, "mean_Å": 1.81}, "Ti": {"count": 4, "shortest_Å": 2.76, "mean_Å": 2.91}}, "charge_e": 2.61, "volume_Å³": 6.8, "moment_μB": 0.0, "cell's_moment_μB": 0.7, "atoms_near": "N -1.09 -0.41 -1.18; N 0.35 1.64 0.01; N 1.24 -1.10 -0.51; N -1.73 0.54 1.20; N -0.57 -1.98 1.76; Ti -0.36 -2.37 -1.36; N 1.01 0.34 2.55; Ti -1.47 2.40 0.58; Ti -2.85 -0.01 -0.50; Ti 1.60 2.06 1.71; Ti 3.15 -0.73 0.01; Ti -2.31 -1.22 2.02; Ti -0.81 0.88 3.12; Ti 1.47 -2.95 0.69; Ti 1.09 3.17 -1.08"}, "moving_most_across_the_top": "N, 2.2 Å from the guest", "at_the_end": {"neighbours": {"N": {"count": 4, "shortest_Å": 1.62, "mean_Å": 1.67}, "Ti": {"count": 3, "shortest_Å": 2.77, "mean_Å": 2.78}}, "charge_e": 3.44, "volume_Å³": 4.1, "moment_μB": 0.0, "cell's_moment_μB": 1.2}, "jump_Å": 1.35, "neighbours_left_behind": 1, "other_atoms_that_moved_over_1_Å": [], "band": [[0.0, 0.0], [0.1, 0.09], [0.1, 0.06], [0.2, 0.11], [0.6, 0.45], [1.4, 0.67], [1.5], [1.4, 0.53]], "moved_with_spin": false, "rise_in_the_cell's_pressure_from_start_to_top_GPa": 0.24, "estimated_change_at_a_relaxed_volume_eV": {"barrier": 0.0}}}, {"hop": 4, "cell": 2, "between_sites_of": "Ti", "doubts": ["Some of these results are doubtful; see the notes after them."], "substitution_energy_eV": {"r²SCAN": 3.26, "PBEsol": 2.94, "RPBE": 3.24}, "activation_over_the_host's_own_atom_eV": {"r²SCAN": -0.45, "PBEsol": -0.56, "RPBE": -0.58}, "barrier_of_the_host's_own_atom_eV": {"r²SCAN": 1.16, "PBEsol": 1.21, "RPBE": 1.05}, "vacancy's_formation_energy_with_no_guest_eV": {"r²SCAN": 2.35, "PBEsol": 2.69, "RPBE": 1.91}, "in_r²SCAN": {"with_no_vacancy": {"distance_from_the_site_Å": 0.2, "neighbours": {"N": {"count": 4, "shortest_Å": 1.64, "mean_Å": 1.66}, "Ti": {"count": 4, "shortest_Å": 2.67, "mean_Å": 2.88}}, "charge_e": null, "moment_μB": 0.0}, "at_the_start": {"neighbours": {"N": {"count": 4, "shortest_Å": 1.63, "mean_Å": 1.65}, "Ti": {"count": 3, "shortest_Å": 2.76, "mean_Å": 2.91}}, "charge_e": 3.56, "volume_Å³": 3.6, "moment_μB": 0.0, "cell's_moment_μB": 0.7, "atoms_near": "N -0.81 -0.99 -1.01; N -0.69 1.47 0.22; N 1.52 0.21 -0.64; N -0.03 -0.58 1.55; Ti -1.00 1.13 2.31; Ti 0.94 2.67 0.56; Ti -0.31 -3.00 -0.71; Ti -0.85 -2.34 1.93; Ti 3.14 0.30 0.69; Ti 1.75 1.35 -2.42; Ti -0.85 -1.19 -3.01; Ti 2.48 -1.54 -1.66; Ti -2.77 -1.87 -1.01"}, "at_the_top": {"neighbours": {"N": {"count": 2, "shortest_Å": 1.64, "mean_Å": 1.64}, "Ti": {"count": 3, "shortest_Å": 2.67, "mean_Å": 2.87}}, "charge_e": 1.74, "volume_Å³": 11.4, "moment_μB": 0.0, "cell's_moment_μB": 0.9}, "moving_most_across_the_top": "the guest", "at_the_end": {"neighbours": {"N": {"count": 2, "shortest_Å": 1.72, "mean_Å": 1.75}, "Ti": {"count": 3, "shortest_Å": 2.6, "mean_Å": 2.86}}, "charge_e": 1.03, "volume_Å³": 15.0, "moment_μB": 0.0}, "jump_Å": 1.84, "neighbours_left_behind": 5, "other_atoms_that_moved_over_1_Å": ["Ti 1.0"], "band": [[0.0, 0.0], [0.2, 1.38], [0.3, 0.78], [0.3, 0.66], [0.8, 1.37], [1.1, 0.65], [1.1, 0.91], [1.4, 1.5], [1.9, 0.63], [1.8, 0.56]], "moved_with_spin": false, "rise_in_the_cell's_pressure_from_start_to_top_GPa": 0.59, "estimated_change_at_a_relaxed_volume_eV": {"barrier": 0.01}}, "notes_on_the_results": {"doubts": ["At the start, a host atom lies over 1 Å from its place in the hop of the host's own atom."]}}], "run_times": ["r²SCAN relaxations and elastic bands in our DFT code, for a hop into a vacancy, 4 runs (119 atoms): 20 to 43 s each on one H200.", "searches for lower electronic states, and single points in r²SCAN, PBEsol and RPBE, in our DFT code, 6 runs (119 to 120 atoms): 33 to 145 s each on one H200.", "a search for paths on the learned potential PET-MAD-S 1.6, 4 runs (119 atoms): 411 to 482 s each on 4 vCPUs (Intel Xeon).", "r²SCAN relaxations and elastic bands in our DFT code, for a hop into a vacancy, 4 runs (119 atoms): 55 to 85 s each on one H100.", "searches for lower electronic states, and single points in r²SCAN, PBEsol and RPBE, in our DFT code, 8 runs (119 to 120 atoms): 42 to 155 s each on one H100.", "r²SCAN relaxations in our DFT code, of a guest on the host's site, 4 runs (120 atoms): 159 to 443 s each on 8 vCPUs (Intel Xeon).", "r²SCAN relaxation of an element's crystal in our DFT code, 2 runs (2 to 4 atoms): 12 to 27 s each on 8 vCPUs (AMD EPYC).", "PBEsol relaxation of an element's crystal in our DFT code, 2 runs (2 to 4 atoms): 8 to 21 s each on 8 vCPUs (AMD EPYC).", "RPBE relaxation of an element's crystal in our DFT code, 2 runs (2 to 4 atoms): 8 to 36 s each on 8 vCPUs (AMD EPYC)."]}